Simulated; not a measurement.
{"formula": "La2Ir4ZnGa3", "space_group": "P-4m2", "property": "relaxed structure and formation energy", "method": {"name": "r²SCAN", "program": "our DFT code", "known_error": "On alloys and other crystals with few anions or none in our tests, it missed measured formation enthalpies by 0.05 eV per atom and volumes by 1.5% on average. Its competing phases and elements may have used any of our builds. Put on one zero, their energies agreed within 0.13 meV per atom in nine of ten, but about one magnetic run in fifty ended in another state."}, "notes": ["A learned potential took the relaxation's first steps, and DFT finished it. No distortion of lower symmetry was looked for, except any that an order of spins or orbitals brings, so the crystal may be unstable against one.", "The values with spin–orbit coupling rest on a further run, with no atom moved. All the others leave it out. In our tests on six compounds, our DFT code and VASP differed by 0.01 eV per atom on average in the coupling's effect on the formation energy.", "The hull is built from a list of measured and predicted phases of these elements, in the same method. Most of those were relaxed by a learned potential and then loosely by DFT, which in a few left the potential's cell as it was.", "In our tests the cohesive energies of 22 transition metals missed by 0.4 eV per atom on average, and a compound carries its elements' errors in proportion.", "The states at the Fermi level are averaged over about 0.1 eV.", "A label such as Ir1 counts that element's sites, in the structure's order.", "The formation energy is relative to double hcp La, fcc Ir, hcp Zn and α-Ga.", "Our list of phases has no other structure of this formula, so none was compared."], "structure": {"cell": {"a": 4.292, "c": 10.227}, "sites": [["La", "2g", 0, 0.5, 0.2415], ["Ir", "1a", 0, 0, 0], ["Ir", "1b", 0.5, 0.5, 0], ["Ir", "2g", 0, 0.5, 0.6322], ["Zn", "1c", 0.5, 0.5, 0.5], ["Ga", "1d", 0, 0, 0.5], ["Ga", "2g", 0, 0.5, 0.8765]], "relaxed_in": "r²SCAN", "before_relaxation": {"source": "a calculated one from the Alexandria database", "space_group": "P-4m2", "cell": {"a": 4.3, "c": 10.397}, "sites": [["La", "2g", 0, 0.5, 0.2425], ["Ir", "1a", 0, 0, 0], ["Ir", "1b", 0.5, 0.5, 0], ["Ir", "2g", 0, 0.5, 0.6349], ["Zn", "1c", 0.5, 0.5, 0.5], ["Ga", "1d", 0, 0, 0.5], ["Ga", "2g", 0, 0.5, 0.8756]]}}, "values": {"formation_energy_eV_per_atom": -0.767, "energy_above_hull_meV_per_atom": 3, "cohesive_energy_eV_per_atom": 5.4, "band_gap_eV": 0.0, "states_at_fermi_level_per_eV_per_atom": 0.39, "unenhanced_sommerfeld_coefficient_mJ_per_K2_per_mol_of_atoms": 0.93, "density_g_per_cm3": 11.65, "volume_Å3_per_atom": 18.84, "magnetic_order": "none", "formation_energy_with_spin_orbit_eV_per_atom": -0.749, "band_gap_with_spin_orbit_eV": 0.0, "states_at_fermi_level_with_spin_orbit_per_eV_per_atom": 0.42, "dimensions_of_bonding": 3, "is_polar": false, "nearest_neighbours_Å": {"Ir–Ga": 2.49, "Ir–Zn": 2.54, "La–Ga": 3.27}, "neighbours": {"La": "6 Ga (4 at 3.27 and 2 at 3.40 Å), 8 Ir (4 at 3.27 and 4 at 3.30 Å) and 2 Zn at 3.40 Å", "Ir1 and Ir2": "4 Ga at 2.49 Å, 4 Ir at 3.03 Å and 4 La at 3.27 Å [distorted cuboctahedron]", "Ir3": "3 Ga (1 at 2.50 and 2 at 2.54 Å), 2 Zn at 2.54 Å and 4 La at 3.30 Å", "Zn": "4 Ir at 2.54 Å, 4 Ga at 3.03 Å and 4 La at 3.40 Å [distorted cuboctahedron]", "Ga1": "4 Ir at 2.54 Å, 4 Zn at 3.03 Å and 4 La at 3.40 Å [distorted cuboctahedron]", "Ga2": "5 Ir (4 at 2.49 and 1 at 2.50 Å) and 4 La at 3.27 Å"}, "shortest_distances_of_other_pairs_Å": {"Ga–Ga": 3.95}, "lowest_mixture_of_other_formulas": [{"formula": "LaIr2Ga2", "space_group": "P4/nmm", "share_of_atoms": 0.75, "formation_energy_eV_per_atom": -0.823, "structure_is_from": "OQMD"}, {"formula": "LaIr2Zn3", "space_group": "P6/mmm", "share_of_atoms": 0.2, "formation_energy_eV_per_atom": -0.569, "structure_is_from": "Alexandria"}, {"formula": "LaIr2", "space_group": "Fd-3m", "share_of_atoms": 0.05, "formation_energy_eV_per_atom": -0.781, "structure_is_from": "the Materials Project"}], "energy_above_that_mixture_meV_per_atom": 3}, "notes_on_the_results": {"notes": ["No lower state came from starting with parallel or opposed spins."]}, "run_times": {"relaxation_and_ground_state": ["The learned potential PET-MAD, first guess at the structure, which DFT may not use (10 atoms): 13 s on 4 vCPUs (AMD EPYC).", "Our DFT code, r²SCAN single point, 8 runs (10 atoms): from 12 s (192 k-points, light settings) to 30 s (192 k-points, spin-polarised, light settings) on 4 vCPUs (AMD EPYC), summing to 2.6 min.", "Our DFT code, r²SCAN single point, 4 runs (20 atoms, spin-polarised, light settings): from 19 s (98 k-points) to 32 s (96 k-points) on 16 vCPUs (AMD EPYC), summing to 93 s.", "Our DFT code, r²SCAN relaxation (10 atoms, 196 k-points, 5 steps): 26 s on 4 vCPUs (AMD EPYC).", "Our DFT code, r²SCAN single point with band energies (10 atoms, 256 k-points, bands at 126 k-points): 14 s on 16 vCPUs (AMD EPYC).", "Our DFT code, r²SCAN single point with density of states (10 atoms, 147 k-points, 1,176-point k-mesh for the density of states): 29 s on 4 vCPUs (AMD EPYC).", "Our DFT code, r²SCAN+SOC single point with density of states (10 atoms, 147 k-points, 1,176-point k-mesh for the density of states): 43 s on 16 vCPUs (AMD EPYC).", "Together these used 55 vCPU-minutes."]}}